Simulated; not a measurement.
{"formula": "Zn2SnSe4", "space_group": "I-4", "property": "Raman spectrum", "method": {"name": "harmonic modes at Γ, from force constants by displacements in r²SCAN+rVV10, and Born charges and Raman tensors by perturbation theory in r²SCAN, with Placzek's formula for a powder's areas at 532 nm and 300 K, off resonance", "program": "The DFT code, with our own scripts for the modes, their symmetries and their areas", "known_error": "In our tests on 40 insulators, half of 110 measured Raman lines were met within 1.4%, and nine in ten within 7%; the line of largest area was the one that is measured strongest in 8 of 10 crystals (whose spectra we took from memory), and no efficiency was set against a measured one."}, "notes": ["Strongest means of largest area. Widths aren't calculated, and a narrow line may stand taller.", "Only a few kinds of bond are examined in naming a mode's motion, so it may also stretch others.", "Stability away from Γ wasn't calculated.", "The values leave out spin–orbit coupling.", "The remaining notes are on the crystal's structure and ground state.", "The gap in r²SCAN+rVV10 is typically 20 to 30% too narrow, by our tests.", "With spin–orbit coupling a gap in r²SCAN+rVV10 is usually too narrow, so it needn't be nearer the real one than the gap without."], "caution": "Some of these results are doubtful; see the notes after them.", "values": {"lines_allowed_by_symmetry": 13, "strongest_line_cm-1": 200, "strongest_line_percent_of_area": 39, "strongest_line_efficiency_1e-9_per_cm_per_sr": 6000, "total_efficiency_1e-9_per_cm_per_sr": 15000, "lines": [{"frequency_cm-1": 71, "symmetry": "E", "area_percent_of_strongest": 38, "kinetic_energy_and_motion": "Se 53%, Zn 34%"}, {"frequency_cm-1": 81, "symmetry": "B", "area_percent_of_strongest": 6, "kinetic_energy_and_motion": "Se 37%, Zn 35%, Sn 28%"}, {"frequency_cm-1": 96, "symmetry": "E", "area_percent_of_strongest": 26, "kinetic_energy_and_motion": "Se 48%, Zn 29%, Sn 22%"}, {"frequency_cm-1": 106, "symmetry": "B", "area_percent_of_strongest": 1, "kinetic_energy_and_motion": "Se 49%, Zn 47%"}, {"frequency_cm-1": 136, "symmetry": "A", "area_percent_of_strongest": 45, "kinetic_energy_and_motion": "Se 100%"}, {"frequency_cm-1": 182, "symmetry": "A", "area_percent_of_strongest": 11, "kinetic_energy_and_motion": "Se 100%; stretches Zn–Se"}, {"frequency_cm-1": 185, "symmetry": "E", "area_percent_of_strongest": 8, "kinetic_energy_and_motion": "Zn 61%, Se 38%; stretches Zn–Se"}, {"frequency_cm-1": 191, "symmetry": "B", "area_percent_of_strongest": 3, "kinetic_energy_and_motion": "Se 61%, Zn 39%; stretches Zn–Se"}, {"frequency_cm-1": 200, "symmetry": "A", "area_percent_of_strongest": 100, "kinetic_energy_and_motion": "Se 100%; stretches Sn–Se"}, {"frequency_cm-1": 209, "symmetry": "E", "area_percent_of_strongest": 4, "kinetic_energy_and_motion": "Zn 52%, Se 46%; stretches Zn–Se"}, {"frequency_cm-1": 220, "symmetry": "B", "area_percent_of_strongest": 3, "kinetic_energy_and_motion": "Zn 53%, Se 46%; stretches Zn–Se"}, {"frequency_cm-1": 227, "symmetry": "E", "area_percent_of_strongest": 10, "kinetic_energy_and_motion": "Se 58%, Sn 42%; stretches Sn–Se"}, {"frequency_cm-1": 246, "symmetry": "B", "area_percent_of_strongest": 3, "kinetic_energy_and_motion": "Se 51%, Sn 46%; stretches Sn–Se"}], "optical_modes_by_where_symmetry_allows_them": {"Raman": "3A", "Raman and infrared": "5B + 5E"}, "mean_electronic_permittivity": 7.25}, "structure": {"cell": {"a": 5.586, "c": 11.244}, "sites": [["Zn", "2a", 0, 0, 0], ["Zn", "2c", 0, 0.5, 0.25], ["Sn", "2b", 0, 0, 0.5], ["Se", "8g", 0.2277, 0.2586, 0.8634]], "relaxed_in": "r²SCAN+rVV10", "starting_structure": "a calculated one from the Alexandria database"}, "ground_state": {"method": "r²SCAN+rVV10", "program": "dft", "energy_above_hull_meV_per_atom": 27, "magnetic_order": "none"}, "notes_on_the_results": {"notes": ["In the vibration at 200 cm⁻¹, with the largest move of an atom taken as 0.1 Å, the first-order changes of length include 0.00 to +0.06 Å for Zn–Se (2.45 to 2.46 Å long) and −0.09 Å for Sn–Se (2.55 Å long).", "For the three strongest lines, the sites with at least 15% of the kinetic energy are: Se (100%) in the A line at 200 cm⁻¹; Se (100%) in the A line at 136 cm⁻¹; Se (53%) and Zn2 (20%) in the E line at 71 cm⁻¹. An element's sites are numbered in the structure's order.", "With a least direct gap of only 1.25 eV in r²SCAN+rVV10, the Raman strengths are rough, and in our test a gap of 1.2 eV gave ZnO the wrong strongest line. They grow fast as a gap narrows, so any error in the gap shows in them, and a laser of 2.33 eV that is near the real gap, or above it, gives other strengths, by resonance.", "Polar modes are given at their transverse frequencies, with only the Raman area that is scattered within about 15 cm⁻¹ of those. Their longitudinal and oblique waves scatter at other frequencies, up to 260 cm⁻¹, and are left out of the lines, the total and the shares."]}, "run_times": {"this_property": ["r²SCAN+rVV10 finite-difference Γ-point phonons with their ground state (7 atoms, 128 k-points): 71 s on 16 vCPUs (Intel Xeon).", "r²SCAN DFPT permittivity and Born charges with their ground state (7 atoms, 128 k-points, further k-points of its own for the field's response): 29 s on 16 vCPUs (AMD EPYC).", "r²SCAN DFPT Raman tensors and χ⁽²⁾ with their ground state (7 atoms, 4×4×4 k-mesh, 9×9×9 k-mesh for the density and further k-points of its own for the field's response): 9.4 min on 16 vCPUs (Intel Xeon).", "Together these used 3.0 vCPU-hours."]}}